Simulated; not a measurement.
{"formula": "Li2RuTeO6", "space_group": "Pnn2", "property": "orbital make-up of the electronic states", "method": {"name": "r²SCAN, with Löwdin's projections of the states", "program": "our DFT code", "known_error": "In our tests on 61 crystals, our DFT code and VASP agreed within 0.05 eV on a centre and 1 point on a share nine times in ten, but another choice of orbitals often changes a share by 10 to 60% of itself, and typically moves a centre by 0.1 eV, or by 0.3 for an early metal's d and 0.7 for a metal's p."}, "notes": ["Our DFT code projects the states on free atoms' orbitals, made orthogonal by Löwdin's method, and our own script averages over energy, so counts and shares are approximate.", "A shell's centre is the mean energy of the middle 80% of its filled states, over all its element's atoms, and its marks are the means around their 10% and 90% points. Its count includes its share of the bonds, so a formally empty shell has one too.", "What a shell has below the lowest energy that is counted, as in the 2s bands of N, O and F, is left out, so its count can be short.", "Energies are from the valence-band top, and states are counted down to −12 eV, or −17 for Te 5s. A shell may have gaps between its marks, so its centre is a mean and needn't be a level. Weight in a distant band can pull a mark far out, and the centre too.", "The shares of the highest filled and the lowest empty state are means over any states that are degenerate with them. Those within 0.3 eV can differ, since a flatter band nearby can outweigh that state.", "The rest of the states lies in shells that aren't named, such as most elements' outer s, or in no orbital, as between the atoms. Most metals' empty p shells aren't projected on, so their neighbours' counts and shares take in part of that weight.", "These states are calculated without spin–orbit coupling, which would split Te 5p.", "The remaining notes are on the crystal's structure and ground state.", "The magnetic orders were compared without spin–orbit coupling, which is strong on Ru, and can change which is lowest.", "r²SCAN can choose the wrong magnetic order, or give one to a crystal that really has none."], "caution": "The crystal's structure or ground state is in some doubt; see the notes after the results.", "values": {"filled_shells": {"Ru 4d": {"electrons_per_atom": 5.8, "centre_eV": -3.73, "lower_mark_eV": -7.3, "upper_mark_eV": -0.5}, "Te 5s": {"electrons_per_atom": 0.8, "centre_eV": -10.86, "lower_mark_eV": -11.3, "upper_mark_eV": -4.9}, "Te 5p": {"electrons_per_atom": 1.3, "centre_eV": -7.06, "lower_mark_eV": -7.9, "upper_mark_eV": -4.1}, "O 2p": {"electrons_per_atom": 5.0, "centre_eV": -4.25, "lower_mark_eV": -7.3, "upper_mark_eV": -2.2}}, "shares_within_0.3_eV_of_the_valence_band_top_percent": {"Ru 4d": 67, "O 2p": 27, "Te 5s": 2, "Te 5p": 1, "the rest": 3}, "shares_within_0.3_eV_of_the_conduction_band_bottom_percent": {"Ru 4d": 68, "O 2p": 26, "Te 5s": 2, "Te 5p": 1, "the rest": 3}, "shares_of_the_highest_filled_state_percent": {"Ru 4d": 68, "O 2p": 27, "Te 5p": 2, "Te 5s": 1, "the rest": 2}, "shares_of_the_lowest_empty_state_percent": {"Ru 4d": 66, "O 2p": 27, "Te 5s": 3, "Te 5p": 2, "the rest": 2}, "other_spins_edge_below_the_valence_band_top_eV": 0.55, "other_spins_edge_above_the_conduction_band_bottom_eV": 1.42, "top_and_bottom_have_opposite_spins": false}, "structure": {"cell": {"a": 4.838, "b": 5.17, "c": 8.36}, "sites": [["Li", "2a", 0, 0, 0], ["Li", "2b", 0, 0.5, 0.3937], ["Ru", "2a", 0, 0, 0.6018], ["Te", "2b", 0, 0.5, 0.7886], ["O", "4c", 0.204, 0.3337, 0.6131], ["O", "4c", 0.2062, 0.8232, 0.7758], ["O", "4c", 0.2458, 0.3386, 0.9423]], "relaxed_in": "r²SCAN", "starting_structure": "a calculated one from the Open Quantum Materials Database"}, "ground_state": {"method": "r²SCAN", "program": "our DFT code", "energy_above_hull_meV_per_atom": 19, "magnetic_order": "ferromagnetic", "kind_of_order_is_decided_in_this_method": false}, "notes_on_the_results": {"notes": ["The remaining notes are on the crystal's structure and ground state.", "The magnetic order is undecided, since an order that lay near or below parallel spins in rougher runs has no final run on this structure.", "A distortion to a lower symmetry strains the crystal by up to 0.8% and shifts atoms by up to 0.06 Å, which is averaged out in the structure that is given.", "Without a U, the gap in r²SCAN of a compound with moments on an open d shell can be several times too narrow."]}, "run_times": {"this_property": ["Our DFT code, r²SCAN single point with density of states (40 atoms, 72 k-points, 462-point k-mesh for the density of states, spin-polarised): 11 min on 16 vCPUs (Intel Xeon)."]}}